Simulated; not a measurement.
{"formula": "BiMg2VO6", "space_group": "Pnma", "property": "relaxed structure and ground state", "method": {"name": "r²SCAN+D4", "program": "dft", "in_general": "The crystal is relaxed with density functional theory in a plane-wave PAW code, using r²SCAN+D4, with spin. That is r²SCAN, a meta-GGA functional, with the D4 correction for dispersion forces. DFT starts from a learned potential's guess (PET-MAD or PET-OMat) where that lies near the starting structure, and from the starting structure too where the guess goes far. A few collinear magnetic orders are tried wherever a moment survives, and the relaxation keeps the starting symmetry unless such an order lowers it. All this is at 0 K, for perfectly ordered crystals, without zero-point energy, spin–orbit coupling or a Hubbard U. D4 adds an attraction between pairs of atoms, whose strength goes by their elements, their numbers of neighbours and their estimated charges, and a term for triples. For many elements the pairs' strength can change abruptly with the number of neighbours, which put steps of up to 40 meV per atom in the energies of their measured crystals as we scaled the cells. Such steps turned up with Be, Na, Mg, K, Ca, Cr, Mn, Fe, Co, Ni, Rb, Sr, Tc, Ru, Pd, In, Sn, Cs, Ba, Eu, Re, Os, Tl and Pb, though seldom with some of them. Smaller ones, of up to about 7 meV per atom, also turned up with some of the other elements, most often Mo and W.", "caveats": ["Spin–orbit coupling, which is left out, may narrow this gap. In our tests on 266 insulators with bismuth, pooled over methods from PBE and r²SCAN to hybrids and G₀W₀, it took 0.45 eV off the gap in the median, and up to 1.7."]}, "notes": ["The dispersion term of r²SCAN+D4 can change abruptly with an atom's number of neighbours. As we scaled measured crystals' cells, this put steps of up to 29 meV per atom in the energies of some with Mg. We didn't check this crystal or its elements' references for such a step. One could make its cell and energy wrong."], "values": {"volume_Å3_per_atom": 13.05, "density_g_per_cm3": 5.15, "formation_energy_eV_per_atom": -2.53, "band_gap_eV": 3.72, "least_direct_gap_eV": 3.72, "magnetic_order": "none"}, "structure": {"cell": {"a": 12.175, "b": 5.437, "c": 7.886}, "sites": [["Bi", "4c", 0.0933, 0.25, 0.0122], ["Mg", "4c", 0.4066, 0.25, 0.1871], ["Mg", "4c", 0.4163, 0.25, 0.8016], ["V", "4c", 0.1983, 0.25, 0.48], ["O", "4c", 0.2583, 0.25, 0.2878], ["O", "4c", 0.2939, 0.25, 0.6344], ["O", "8d", 0.007, 0.5029, 0.8298], ["O", "8d", 0.1167, 0.5087, 0.4933]], "relaxed_in": "r²SCAN+D4", "starting_structure": "a calculated one from the Materials Project", "before_relaxation": {"space_group": "Pnma", "cell": {"a": 12.492, "b": 5.525, "c": 8.015}, "sites": [["Bi", "4c", 0.0907, 0.25, 0.0127], ["Mg", "4c", 0.4052, 0.25, 0.1878], ["Mg", "4c", 0.4153, 0.25, 0.8012], ["V", "4c", 0.1984, 0.25, 0.4813], ["O", "4c", 0.2592, 0.25, 0.2892], ["O", "4c", 0.2935, 0.25, 0.6366], ["O", "8d", 0.0074, 0.5021, 0.8287], ["O", "8d", 0.1173, 0.5103, 0.4934]]}}, "notes_on_the_results": {"notes": ["Relaxed BiMg₂VO₆: space group Pnma, 40 atoms in the primitive cell, 13.05 Å³ per atom, 5.15 g/cm³", "Neighbours: Bi has 5 O (2 at 2.20, 2 at 2.25 and 1 at 2.96 Å) [2 more O at 3.19 Å]. Mg1 and Mg2 have 5 O at 1.97 to 2.05 Å [MgO₅ square pyramid]. V has 4 O (2 at 1.68 and 2 at 1.72 Å) [VO₄ tetrahedron]. O1 has 1 V at 1.68 Å, 1 Mg at 1.97 Å and 1 Bi at 2.96 Å. O2 has 1 V at 1.68 Å and 1 Mg at 1.99 Å. O3 has 2 Mg at 2.04 and 2.05 Å and 2 Bi at 2.20 and 2.25 Å. O4 has 1 V at 1.72 Å and 2 Mg at 2.03 and 2.04 Å. The shortest Mg–Mg distance is 3.04 Å, Bi–Mg 3.28 Å, Mg–V 3.36 Å, Bi–Bi 3.55 Å and Bi–V 3.73 Å.", "Formation energy: −2.530 eV per atom, from rhombohedral Bi (space group R-3m), hcp Mg (space group P6_3/mmc), bcc V (space group Im-3m) and O₂ molecules.", "Magnetism: no moments survive from a start with parallel spins.", "Band gap (r²SCAN+D4): 3.72 eV, direct, at a point near k = (0, 0, 0.44). The valence bands are as high at a point near k = (0.01, 0.13, 0.47), to within 0.01 eV. Spin–orbit coupling, which is left out, may narrow this gap. In our tests on 266 insulators with bismuth, pooled over methods from PBE and r²SCAN to hybrids and G₀W₀, it took 0.45 eV off the gap in the median, and up to 1.7. Here k is in the reciprocal axes of the conventional cell."]}, "run_times": {"this_calculation": ["The learned potential PET-OMat, first guess at the structure, which DFT may not use (40 atoms): 9 s on 4 vCPUs (AMD EPYC).", "r²SCAN+D4 single point, 2 runs (40 atoms): 14 s (24 k-points, spin-polarised) and 24 s (105 k-points) on 16 vCPUs.", "r²SCAN+D4 relaxation (40 atoms, 24 k-points, 7 steps): 27 s on 16 vCPUs (Intel Xeon).", "r²SCAN+D4 single point with band energies, 4 runs (40 atoms, 24 k-points): from 9 s (bands at 17 k-points) to 28 s (bands at 60 k-points) on 16 vCPUs (AMD EPYC), summing to 62 s.", "Together these used 34 vCPU-minutes."]}}